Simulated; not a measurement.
{"formula": "C7H13Cl2N3OPt", "space_group": "P-1", "property": "relaxed structure and formation energy", "method": {"name": "r²SCAN+rVV10", "program": "dft", "known_error": "On molecular and organic crystals with hydrogen in our tests, none with a Hubbard U, it put 14 formation energies 0.1 eV per atom below their measured enthalpies, and made volumes 5% too small, on average. Its competing phases and elements may have used any of our builds. Put on one zero, their energies agreed within 0.13 meV per atom in nine of ten, but about one magnetic run in fifty ended in another state."}, "notes": ["The values with spin–orbit coupling rest on a further run, with no atom moved. All the others leave it out.", "The hull is built from a list of measured and predicted phases of these elements, in the same method. Most of those were relaxed by a learned potential and then loosely by DFT, which in a few left the potential's cell as it was.", "In our tests the cohesive energies of 22 transition metals missed by 0.4 eV per atom on average, and a compound carries its elements' errors in proportion.", "The formation energy leaves out zero-point energy, which matters with so much hydrogen, and in our tests those of compounds rich in N–H bonds lay 0.06 to 0.19 eV per atom below their measured enthalpies.", "The cohesive energy is relative to free atoms, and not to free molecules.", "An organic compound can lie far above the hull and still keep, since its bonds change only over high barriers.", "The groups are judged by their atoms' distances, and leave out bonds to metals.", "A label such as N1 counts that element's sites, in the structure's order.", "The formation energy is relative to N₂ molecules, H₂ molecules, fcc Pt, graphite, O₂ molecules and Cl₂ molecules.", "Our list of phases has no other structure of this formula, so none was compared.", "In a crystal of molecules, the gap in r²SCAN+rVV10 was typically 35 to 45% narrower than by G₀W₀ in our tests.", "With spin–orbit coupling a gap in r²SCAN+rVV10 is usually too narrow, so it needn't be nearer the real one than the gap without."], "values": {"formation_energy_eV_per_atom": -0.331, "energy_above_hull_meV_per_atom": 158, "cohesive_energy_eV_per_atom": 4.42, "band_gap_eV": 3.2, "gap_is_direct": false, "least_direct_gap_eV": 3.25, "density_g_per_cm3": 2.57, "volume_Å3_per_atom": 10.06, "magnetic_order": "none", "formation_energy_with_spin_orbit_eV_per_atom": -0.329, "band_gap_with_spin_orbit_eV": 2.94, "least_direct_gap_with_spin_orbit_eV": 3.05, "covalent_groups_of_non_metals_per_formula_unit": {"C7H11N3": 1, "H2O": 1}, "dimensions_of_bonding": 0, "is_polar": false, "nearest_neighbours_Å": {"H–O": 0.97, "N–H": 1.02, "H–C": 1.08, "N–C": 1.35, "N–Pt": 1.93, "H–Cl": 2.09}, "neighbours": {"N1 and N3": "2 H at 1.02 to 1.03 Å (106 to 107° apart), 1 C at 1.50 Å and 1 Pt at 2.04 to 2.05 Å (C–N–Pt 109°)", "N2": "2 C at 1.35 Å (124° apart) and 1 Pt at 1.93 Å", "H1, H6, H7, H8, H9, H10 and H13": "1 C at 1.08 to 1.10 Å", "H2 and H5": "1 O at 0.97 to 0.98 Å, facing 1 Cl at 2.09 to 2.25 Å (O–H···Cl 162 to 163°)", "H3": "1 N at 1.02 Å, facing 1 O at 2.54 Å (N–H···O 115°)", "H4": "1 N at 1.03 Å, facing 1 O at 1.81 Å (N–H···O 167°)", "H11": "1 N at 1.03 Å, facing 1 Cl at 2.39 Å (N–H···Cl 150°)", "H12": "1 N at 1.03 Å, facing 1 Cl at 2.12 Å (N–H···Cl 173°)", "Pt": "3 N (1 at 1.93, 1 at 2.04 and 1 at 2.05 Å) and 1 Cl at 2.32 Å [PtN₃Cl square, angles 82 to 98°]", "C1 and C7": "2 H at 1.09 to 1.10 Å (108° apart), 1 C at 1.50 Å and 1 N at 1.50 Å (C–C–N 111°)", "C2 and C5": "1 N at 1.35 Å and 2 C at 1.38 to 1.50 Å", "C3, C4 and C6": "1 H at 1.08 Å and 2 C at 1.38 to 1.39 Å (C–C–C 119 to 120°)", "O": "2 H at 0.97 and 0.98 Å (107° apart)", "Cl1": "1 H at 2.25 Å (bonded to another atom) and 1 Pt at 2.32 Å", "Cl2": "2 H at 2.09 and 2.12 Å (146° apart)"}, "shortest_distances_of_other_pairs_Å": {"Pt–Pt": 3.97}, "lowest_mixture_of_other_formulas": [{"formula": "NH4Cl", "space_group": "P-43m", "share_of_atoms": 0.444, "formation_energy_eV_per_atom": -0.706, "structure_is_from": "the Materials Project"}, {"formula": "NH3·H2O", "space_group": "Pbca", "share_of_atoms": 0.259, "formation_energy_eV_per_atom": -0.675}, {"formula": "C", "share_of_atoms": 0.259}, {"formula": "Pt", "share_of_atoms": 0.037}], "energy_above_that_mixture_meV_per_atom": 158}, "structure": {"cell": {"a": 6.95, "b": 8.585, "c": 9.776, "alpha": 73.16, "beta": 81.05, "gamma": 78.13}, "sites": [["N", "2i", 0.229, 0.2965, 0.2415], ["N", "2i", 0.2464, 0.0027, 0.2023], ["N", "2i", 0.2507, 0.816, 0.4673], ["H", "2i", 0.0068, 0.3321, 0.1067], ["H", "2i", 0.1066, 0.3992, 0.5998], ["H", "2i", 0.1091, 0.798, 0.5054], ["H", "2i", 0.1321, 0.3837, 0.2828], ["H", "2i", 0.1816, 0.5037, 0.6818], ["H", "2i", 0.2118, 0.1811, 0.8532], ["H", "2i", 0.2351, 0.3833, 0.0121], ["H", "2i", 0.2576, 0.617, 0.3753], ["H", "2i", 0.2792, 0.8845, 0.853], ["H", "2i", 0.3263, 0.6661, 0.0819], ["H", "2i", 0.3319, 0.7636, 0.5533], ["H", "2i", 0.367, 0.3295, 0.2259], ["H", "2i", 0.483, 0.6892, 0.3545], ["Pt", "2i", 0.2415, 0.0648, 0.3776], ["C", "2i", 0.168, 0.2946, 0.1019], ["C", "2i", 0.2186, 0.1247, 0.0806], ["C", "2i", 0.2319, 0.0843, 0.952], ["C", "2i", 0.2689, 0.9185, 0.9527], ["C", "2i", 0.2839, 0.8409, 0.207], ["C", "2i", 0.2937, 0.7954, 0.0809], ["C", "2i", 0.3233, 0.7281, 0.3525], ["O", "2i", 0.0728, 0.5006, 0.6302], ["Cl", "2i", 0.2372, 0.1406, 0.5874], ["Cl", "2i", 0.3638, 0.5835, 0.7893]], "relaxed_in": "r²SCAN+rVV10", "before_relaxation": {"source": "a measured one from the Crystallography Open Database", "space_group": "P-1", "cell": {"a": 7.074, "b": 8.729, "c": 9.81, "alpha": 73.42, "beta": 81.57, "gamma": 78.22}, "sites": [["N", "2i", 0.234, 0.2903, 0.2415], ["N", "2i", 0.252, 0, 0.2047], ["N", "2i", 0.2516, 0.8225, 0.4667], ["H", "2i", 0.038, 0.333, 0.0981], ["H", "2i", 0.0958, 0.4015, 0.6037], ["H", "2i", 0.1308, 0.8032, 0.5048], ["H", "2i", 0.1471, 0.3632, 0.2792], ["H", "2i", 0.1993, 0.5048, 0.6887], ["H", "2i", 0.2159, 0.1631, 0.8686], ["H", "2i", 0.2473, 0.3639, 0.0254], ["H", "2i", 0.2571, 0.6405, 0.3724], ["H", "2i", 0.2848, 0.8931, 0.8681], ["H", "2i", 0.3163, 0.6889, 0.0844], ["H", "2i", 0.3318, 0.7867, 0.538], ["H", "2i", 0.3527, 0.3201, 0.229], ["H", "2i", 0.4627, 0.6929, 0.3578], ["Pt", "2i", 0.2436, 0.0653, 0.3785], ["C", "2i", 0.1772, 0.2915, 0.1023], ["C", "2i", 0.2221, 0.1229, 0.0811], ["C", "2i", 0.2341, 0.0819, 0.9546], ["C", "2i", 0.2729, 0.9216, 0.9548], ["C", "2i", 0.2854, 0.8459, 0.2067], ["C", "2i", 0.2953, 0.7992, 0.0831], ["C", "2i", 0.3233, 0.7337, 0.3542], ["O", "2i", 0.0663, 0.4891, 0.6478], ["Cl", "2i", 0.2332, 0.1406, 0.5871], ["Cl", "2i", 0.3642, 0.5871, 0.7872]]}}, "measured": ["Measured at 223 K: a = 7.074 Å, b = 8.729 Å, c = 9.810 Å, α = 73.42°, β = 81.57° and γ = 78.22° (Dalton Transactions, 2003; COD 7012215). The relaxed volume is 4.0% smaller. In the measured cell, the relaxed fractional coordinates put every atom within 0.23 Å of its measured place. One C atom's nearest N in the measured crystal lies at 1.31 Å, and in the relaxed one those two lie 1.35 Å apart. Either the calculation or the measurement may be at fault, since published coordinates are often much less sure than the cell."], "notes_on_the_results": {"notes": ["DFT reaches this structure both by itself and after a learned potential has taken the relaxation's first steps. No distortion of lower symmetry was looked for, except any that an order of spins or orbitals brings, so the crystal may be unstable against one.", "The strongest bonds, judged by their lengths, form separate PtC₇N₃H₁₁Cl and H₂O groups and single Cl atoms, and the shortest contact between those is H–O at 1.81 Å. Between atoms other than H it is N–O at 2.82 Å.", "No moments survive from a start with parallel spins.", "The band gap is indirect, from the zone-boundary point k = (0, 0.5, 0.5) to the zone-boundary point k = (0.5, 0, 0.5). The least direct gap lies at the zone-boundary point k = (0.5, 0.5, 0.5). Here k is in the reciprocal axes of the conventional cell."]}, "run_times": {"relaxation_and_ground_state": ["The learned potential PET-MAD, first guess at the structure, which DFT may not use (54 atoms): 26 s on 4 vCPUs (Intel Xeon).", "r²SCAN+rVV10 single point, 3 runs (54 atoms): from 8 s (12 k-points) to 13 s (18 k-points, spin-polarised) on 16 vCPUs, summing to 30 s.", "r²SCAN+rVV10 relaxation, 4 runs (54 atoms): from 14 s (12 k-points, 6 steps) to 43 s (18 k-points, 15 steps) on 16 vCPUs, summing to 1.8 min.", "r²SCAN+rVV10 single point with band energies, 2 runs (54 atoms, 24 k-points): 15 s (bands at 52 k-points) and 17 s (bands at 94 k-points) on 16 vCPUs (AMD EPYC).", "r²SCAN+rVV10+SOC single point with band energies, 2 runs (54 atoms, 12 k-points): 14 s (bands at 14 k-points) and 22 s (with a search for the band edges over many further k-points) on 16 vCPUs (AMD EPYC).", "Together these used 57 vCPU-minutes."]}}